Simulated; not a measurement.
{"formula": "CdZnSe2", "space_group": "P3m1", "property": "Seebeck coefficient against doping and temperature", "of": {"carriers": "holes"}, "method": {"name": "Boltzmann equation at a constant relaxation time, on r²SCAN's bands with spin–orbit coupling and without rVV10", "program": "The DFT code and BoltzTraP2 26.3.1", "known_error": "In our only tests with gaps over 1 eV in r²SCAN, on three oxides and TiCoSb, whose gaps reach 2.2 eV, it fell short of all 14 measured coefficients, typically by a third."}, "notes": ["BoltzTraP2 interpolated the bands from 117 k-points that symmetry leaves distinct, and misses further points near the edges by about 1 meV.", "Each mass is that of one parabolic band with as many holes and the same conductivity or Seebeck coefficient.", "The values without an axis are for grains of all orientations side by side.", "While one sign of carrier conducts, the coefficient depends on how the relaxation time changes with energy, and not on its length. The second set of values has scattering in proportion to the density of states, which in doped crystals missed measurements by more, nearly always falling short, and sometimes had the wrong sign.", "Doping only moves the Fermi level in the static crystal's bands, which is crude at 10²¹ per cm³. Phonon drag and polarons are left out, and whether the crystal can be so doped or so heated isn't calculated.", "The remaining notes are on the crystal's structure and ground state.", "The gap in r²SCAN+rVV10 is typically 20 to 30% too narrow, by our tests."], "caution": "Some of these results are doubtful; see the notes after them.", "structure": {"cell": {"a": 4.13, "c": 6.857}, "sites": [["Cd", "1a", 0, 0, 0], ["Zn", "1b", "1/3", "2/3", 0.492], ["Se", "1a", 0, 0, 0.3836], ["Se", "1b", "1/3", "2/3", 0.8476]], "relaxed_in": "r²SCAN+rVV10", "starting_structure": "a calculated one from the Open Quantum Materials Database"}, "values": {"net_doping_per_cm3": [1e+18, 1e+19, 1e+20, 1e+21], "seebeck_coefficient_microvolt_per_K": {"300 K": [427, 241, 117, 45], "600 K": [577, 382, 212, 87], "900 K": [657, 464, 277, 125]}, "seebeck_coefficient_with_scattering_by_density_of_states_microvolt_per_K": {"300 K": [335, 149, 37, 21], "600 K": [462, 269, 110, 43], "900 K": [478, 349, 173, 66]}, "seebeck_coefficient_by_axis_microvolt_per_K": {"a": {"300 K": [420, 234, 111, 47], "600 K": [570, 376, 208, 89], "900 K": [655, 461, 276, 126]}, "c": {"300 K": [482, 294, 147, 36], "600 K": [610, 414, 228, 78], "900 K": [666, 475, 282, 120]}}, "conductivity_over_relaxation_time_1e18_per_ohm_m_s": {"300 K": [0.042, 0.39, 2.8, 23], "600 K": [0.029, 0.29, 2.6, 22], "900 K": [0.025, 0.25, 2.4, 22]}, "conductivity_over_relaxation_time_by_axis_1e18_per_ohm_m_s": {"a": {"300 K": [0.056, 0.51, 3.4, 28], "600 K": [0.036, 0.36, 3.1, 27], "900 K": [0.031, 0.31, 2.9, 26]}, "c": {"300 K": [0.015, 0.15, 1.5, 14], "600 K": [0.015, 0.15, 1.5, 13], "900 K": [0.014, 0.14, 1.4, 13]}}, "undoped_seebeck_coefficient_microvolt_per_K": {"600 K": -768, "900 K": -519}, "undoped_seebeck_coefficient_with_scattering_by_density_of_states_microvolt_per_K": {"600 K": -971, "900 K": -648}, "undoped_seebeck_coefficient_by_axis_microvolt_per_K": {"a": {"600 K": -706, "900 K": -479}, "c": {"600 K": -899, "900 K": -604}}, "undoped_conductivity_over_relaxation_time_1e18_per_ohm_m_s": {"600 K": 4.5e-05, "900 K": 0.0036}, "undoped_conductivity_over_relaxation_time_by_axis_1e18_per_ohm_m_s": {"a": {"600 K": 4.5e-05, "900 K": 0.0037}, "c": {"600 K": 4.3e-05, "900 K": 0.0036}}, "undoped_carriers_of_each_sign_per_cm3": {"600 K": 190000000000000.0, "900 K": 1.7e+16}, "fermi_level_below_the_valence_band_top_eV": {"300 K": [-0.06, 0.0, 0.09, 0.3], "600 K": [-0.2, -0.08, 0.05, 0.28], "900 K": [-0.37, -0.19, 0.0, 0.26]}, "conductivity_mass_in_electron_masses": {"300 K": [0.67, 0.72, 1.0, 1.2], "600 K": [0.96, 0.98, 1.1, 1.3], "900 K": [1.1, 1.1, 1.2, 1.3]}, "seebeck_mass_in_electron_masses": {"300 K": [0.6, 0.63, 0.94, 1.5], "600 K": [0.96, 0.98, 1.1, 1.5], "900 K": [1.2, 1.2, 1.3, 1.6]}, "highest_power_factor_over_relaxation_time_1e10_W_per_m_K2_s": {"300 K": 5.5, "600 K": 17, "900 K": 34}, "doping_at_that_power_factor_per_cm3": {"300 K": 5e+20, "600 K": 6e+20, "900 K": 1e+21}, "seebeck_coefficient_at_that_power_factor_microvolt_per_K": {"300 K": 69, "600 K": 109, "900 K": 125}, "with_a_coefficient_of_at_least_100_microvolt_per_K": {"highest_power_factor_over_relaxation_time_1e10_W_per_m_K2_s": {"300 K": 4.5}, "doping_at_that_power_factor_per_cm3": {"300 K": 2e+20}, "seebeck_coefficient_at_that_power_factor_microvolt_per_K": {"300 K": 100}}, "gap_of_these_bands_eV": 1.15}, "ground_state": {"method": "r²SCAN+rVV10", "program": "dft", "energy_above_hull_meV_per_atom": 29, "magnetic_order": "none"}, "notes_on_the_results": {"notes": ["The bands have a gap of 1.15 eV, against a gap of 1.27 eV without spin–orbit coupling.", "Within 0.3 eV of their top, the valence bands have maxima at Γ (one valley) and at Γ (one valley, 0.14 eV lower).", "The undoped values hang on the gap, and the coefficient above all on the assumption that electrons and holes have the same relaxation time. At 600 and 900 K they hold only for a perfect crystal, since a real one's defects can outnumber so few carriers. At 600 K the coefficient can be tens of μV/K off, since the sums count no state over 18 kT from the Fermi level. At 300 K the gap is too wide for the sums to give them.", "The highest power factor is sought among the dopings of 10¹⁷ to 10²¹ per cm³ that give the coefficient the carriers' own sign, and leave the Fermi level within 0.5 eV of the gap. At 900 K it is still rising at one of those limits. At 300 K its coefficient is under 100 μV/K in size, so the carriers' own conduction of heat would leave a poor thermoelectric.", "The remaining notes are on the crystal's structure and ground state.", "Another structure of this formula, one built by analogy in space group I-42d, lies 25 meV per atom below the crystal."]}, "run_times": {"this_property": ["r²SCAN single point, 2 runs (4 atoms): 5 s (144 k-points) and 8 s (450 k-points) on 4 vCPUs (AMD EPYC).", "r²SCAN single point with band energies, 2 runs (4 atoms, 144 k-points): 7 s (bands at 4 k-points) and 10 s (bands at 82 k-points) on 4 vCPUs (AMD EPYC).", "r²SCAN+SOC single point with band energies, 4 runs (4 atoms, 144 k-points): from 16 s (bands at 18 k-points) to 22 s (bands at 51 k-points) on 4 vCPUs (AMD EPYC), summing to 78 s.", "BoltzTraP2, band interpolation and Boltzmann transport (4 atoms, 10 bands, 117 irreducible k-points): 12 s on 4 vCPUs (AMD EPYC).", "BoltzTraP2, band interpolation and search for valleys (4 atoms, 10 bands, 117 irreducible k-points): 12 s on 4 vCPUs (AMD EPYC).", "Together these used 8.8 vCPU-minutes."]}}